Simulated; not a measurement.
{"formula": "Rb3TbSb2Te6", "space_group": "C2/m", "property": "refractive index and optical absorption", "method": {"name": "r²SCAN+rVV10 by independent particles, moved to HSE06's gap, without excitons, local fields, phonons or spin–orbit coupling", "program": "our DFT code", "known_error": "We have no test with 4f electrons held in the core, and in our tests on 54 other crystals with direct gaps over 1.2 eV, it missed the refractive index measured below the gap by 3% on average."}, "notes": ["If p, d or f levels of Sb and Te form a band edge, spin–orbit coupling mixes them, which can brighten a weak or forbidden transition, though not one that parity forbids, and can shrink the spread between polarisations. The 4f electrons of Tb are held in the core, so every transition from or to them is missing, and the real crystal can absorb light below these onsets.", "Spin–orbit coupling, which is left out, may lower the onsets.", "The onsets share the error of HSE06's gap. In our tests on six semiconductors with 4f electrons in the core, HSE06's gap was narrower than the measured one, mostly an edge of absorption, by 0.35 eV on average and by up to 0.6.", "Coordinates of k are in the reciprocal axes of the conventional cell.", "The remaining notes are on the crystal's structure and ground state.", "Tb is calculated as trivalent, with its 4f electrons held in the core, so their moment and levels are left out. Its PAW file is pslibrary's, regenerated with an added f projector that was set by agreement with VASP.", "The ground state leaves out spin–orbit coupling, which may narrow its gap.", "The gap in r²SCAN+rVV10 is typically 20 to 30% too narrow, by our tests."], "values": {"refractive_index_at_long_wavelengths": 3.14, "electronic_permittivity": 9.91, "refractive_index_at_589_nm": 5.12, "refractive_index_at_589_nm_by_polarisation": {"perpendicular to the ab plane": 3.44, "along a": 5.84, "along b": 6.07}, "birefringence_at_long_wavelengths": 0.456, "birefringence_at_589_nm": 2.628, "abbe_number": null, "onset_of_direct_absorption_at_1_per_μm_eV": 2.05, "onset_above_band_gap_eV": 0.17, "onset_of_direct_absorption_at_10_per_μm_eV": 2.11, "direct_absorption_at_589_nm_per_μm": 9.5, "efficiency_of_an_ideal_solar_cell_0.5_μm_thick_by_direct_absorption_percent": 19.8}, "structure": {"cell": {"a": 7.794, "b": 13.5, "c": 8.823, "beta": 107.13}, "sites": [["Rb", "2a", 0, 0, 0], ["Rb", "4g", 0, 0.3334, 0], ["Tb", "2d", 0, 0.5, 0.5], ["Sb", "4h", 0, 0.1667, 0.5], ["Te", "4i", 0.2317, 0, 0.6998], ["Te", "8j", 0.2341, 0.3325, 0.6999]], "relaxed_in": "r²SCAN+rVV10", "starting_structure": "a calculated one from the Alexandria database"}, "ground_state": {"method": "r²SCAN+rVV10", "program": "our DFT code", "energy_above_hull_meV_per_atom": 1, "magnetic_order_without_4f_moments": "none"}, "notes_on_the_results": {"notes": ["Every transition is moved up by 0.24 eV, which makes the least direct gap 1.99 eV, as in HSE06. The band gap in HSE06 is 1.88 eV, and without phonons nothing is absorbed between the two.", "The transition across r²SCAN+rVV10's least direct gap, at the zone-boundary point k = (0, 0, 0.5), is forbidden or nearly so: its Kane energy 2|p|²/m is under 0.01 eV. The first transition at that point whose mean Kane energy is 1 eV or more lies 0.73 eV higher.", "Some polarisation reaches 1 per μm at 2.03 eV, and at 2.13 eV all of them do, a spread of 0.09 eV. The first polarisation lies at 7° from a and the last perpendicular to the ab plane, 85° apart.", "Up to 9 eV, the mean ε₂, smoothed by 0.1 eV, has peaks of 14 at 2.3 eV, 18 at 3.3 eV and 6.7 at 5.7 eV.", "Light of 589 nm lies above the direct gap, so the index there is the real part of a complex one, which we haven't tested and which can change fast with the wavelength. The mean index doesn't rise from 656 nm to 486, where it is 4.01 and 3.90, so it has no Abbe number.", "The mean indices, the absorption, its onsets and the efficiency are from n and k averaged over the three principal polarisations, whose permittivities are the eigenvalues of the complex tensor. The electronic permittivity is the mean of those eigenvalues in the static limit, and so needn't be the mean index squared. At 589 nm the three polarisations have indices of 3.44, 5.84 and 6.07, and coefficients 4πk/λ of 0.59, 15 and 13 per μm. The onsets that are given for single polarisations are for linear ones, which needn't be these. Where the polarisations differ much, a real film or powder can be far from their mean, depending on its grains' size and orientation.", "Sunlight (AM1.5G) offers 17.4 mA/cm² above the band gap of 1.88 eV, of which a film 500 nm thick on a mirror, with no reflection at its front, absorbs 13.6 by direct transitions. With only the radiative loss of a perfect absorber with that gap, a film's efficiency would be 19.8%."]}, "run_times": {"this_property": ["Our DFT code, HSE06 single point with band energies (12 atoms, 3×3×3 k-mesh, bands at 8 k-points): 5.9 min on 16 vCPUs (Intel Xeon).", "Our DFT code, r²SCAN+rVV10 single point with independent-particle optics (12 atoms, 36 k-points, 162 bands, k·p interpolation between the k-points): 2.3 min on 4 vCPUs (Intel Xeon).", "Our DFT code, r²SCAN+rVV10 single point with independent-particle optics (12 atoms, 36 k-points, 1 k-point for the optics, 31 empty bands): 59 s on 4 vCPUs (Intel Xeon).", "Together these used 1.8 vCPU-hours."]}}